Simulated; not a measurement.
{"formula": "Sc7CBr12", "space_group": "R3", "property": "surface energy and band edges", "of": {"face": "(1 1 -2 0)", "terminations": ["Br, with Br at 1.03 Å and Br at 1.46 Å beneath it as cut", "Br, with Br at 1.02 Å and Br at 1.62 Å beneath it as cut"]}, "method": {"name": "r²SCAN+rVV10 on a slab", "program": "dft", "known_error": "Magnets with a gap are untested, and on ten faces of other crystals ionisation energies were on average 0.8 eV too low in r²SCAN and 0.4 eV off in HSE06, and up to 1.7 and 1.1 too low."}, "notes": ["The slab was started in the crystal's magnetic order, and no other was tried at the face.", "The cut isn't flat, but goes round some atoms.", "The cut breaks 5.5 Sc–Br (3.00 to 3.04 Å) bonds per nm², for the two new faces together.", "The slab's two sides differ, so its energy and stress are their means, and any pair of numbers is in the order of the terminations.", "The slab's atoms weren't shaken in DFT, so any distortion that orders the orbitals at the face may have been missed. In our tests with a U on six faces whose ions have a choice of orbitals, shaking lowered two surface energies, by 12 and 23%.", "The slab is bare and stoichiometric. A learned potential (PET-OMat) chose its cut and starting positions, from which r²SCAN+rVV10 relaxed it, with its middle held. A reconstruction may have been missed.", "The remaining notes are on the crystal's structure and ground state.", "r²SCAN+rVV10 can choose the wrong magnetic order, or give one to a crystal that really has none."], "caution": "The crystal's structure or ground state is in some doubt; see the notes after the results.", "structure": {"cell": {"a": 13.612, "c": 9.176}, "sites": [["Sc", "3a", 0, 0, 0], ["Sc", "9b", 0.0425, 0.8914, 0.3304], ["Sc", "9b", 0.1562, 0.0442, 0.6136], ["C", "3a", 0, 0, 0.4794], ["Br", "9b", 0.0239, 0.4384, 0.1393], ["Br", "9b", 0.0506, 0.8741, 0.8114], ["Br", "9b", 0.102, 0.7444, 0.1444], ["Br", "9b", 0.1892, 0.0542, 0.1426]], "relaxed_in": "r²SCAN+rVV10", "starting_structure": "a calculated one from the Materials Project", "slab": {"atoms": 240, "thickness_A": 20.4, "surface_cell": {"a": 14.54, "b": 19.92, "gamma": 84.8}}}, "values": {"mean_surface_energy_J_per_m2": 0.26, "ionisation_energy_eV": [4.14, 4.15], "electron_affinity_eV": [4.04, 4.04], "mean_tensile_surface_stress_averaged_over_directions_N_per_m": 0.0, "outer_atoms_move_out_from_slab_middle_A": [{"Br": -0.06}, {"Br": -0.07}]}, "ground_state": {"method": "r²SCAN+rVV10", "program": "dft", "energy_above_hull_meV_per_atom": 0, "magnetic_order": "antiferromagnetic", "kind_of_order_is_decided_in_this_method": false}, "notes_on_the_results": {"notes": ["HSE06 wasn't run on this slab, and so gives no band edges, but it gives the crystal a gap of 0.55 eV.", "The remaining notes are on the crystal's structure and ground state.", "The magnetic order is undecided, since the lowest states are too close to rank with confidence.", "In its magnetic order, a distortion shifts atoms by up to 0.02 Å, which is averaged out in the structure that is given.", "In r²SCAN+rVV10, a gap as narrow as this crystal's is often half the real one, or less."]}, "run_times": {"this_property": ["The learned potential PET-OMat, first guess at the structure, which DFT may not use (80 atoms): 10 s on 4 vCPUs (AMD EPYC).", "The learned potential PET-OMat, screening and relaxations of candidate slabs, 6 runs: from 10 s (at most 96 atoms) to 6.3 min (at most 200 atoms, 4 faces) on 16 vCPUs, summing to 18 min.", "r²SCAN+rVV10 single point, 8 runs (4 k-points, spin-polarised, cell with vacuum): from 7.0 min (160 atoms) to 17 min (240 atoms) on 32 vCPUs, summing to 95 min.", "r²SCAN+rVV10 single point, 4 runs (spin-polarised): from 4.1 min (80 atoms, 20 k-points) to 6.5 min (160 atoms, 4 k-points, cell with vacuum) on 16 vCPUs (AMD EPYC), summing to 19 min.", "r²SCAN+rVV10 relaxation in a fixed cell, 6 runs (4 k-points, spin-polarised, cell with vacuum): from 9.1 min (160 atoms, 4 steps) to 36 min (240 atoms, 8 steps) on 32 vCPUs, summing to 2.1 h.", "r²SCAN+rVV10 single point with band energies, 3 runs (240 atoms, 4 k-points, bands at 10 k-points, spin-polarised, cell with vacuum): 17 to 36 min each on 32 vCPUs, summing to 79 min.", "r²SCAN+rVV10 single point with band energies, 2 runs (80 atoms, bands at 1 k-point, spin-polarised): 62 s (4 k-points) and 2.5 min (12 k-points) on 16 vCPUs (AMD EPYC).", "HSE06 single point with band energies, 2 runs (80 atoms, 2 k-points, spin-polarised): 7.4 min (bands at 3 k-points) and 16 min (bands at 7 k-points) on 32 vCPUs (AMD EPYC).", "Together these used 184 vCPU-hours.", "These runs were for 3 cuts of its faces together."]}}